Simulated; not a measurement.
{"formula": "LiLaOS", "space_group": "P4/nmm", "property": "orbital make-up of the electronic states", "method": {"name": "r²SCAN, with Löwdin's projections of the states", "program": "our DFT code", "known_error": "In our tests on 61 crystals, our DFT code and VASP agreed within 0.05 eV on a centre and 1 point on a share nine times in ten, but another choice of orbitals often changes a share by 10 to 60% of itself, and typically moves a centre by 0.1 eV, or by 0.3 for an early metal's d and 0.7 for a metal's p."}, "notes": ["Our DFT code projects the states on free atoms' orbitals, made orthogonal by Löwdin's method, and our own script averages over energy, so counts and shares are approximate.", "A shell's centre is the mean energy of the middle 80% of its filled states, over all its element's atoms, and its marks are the means around their 10% and 90% points. Its count includes its share of the bonds, so a formally empty shell has one too.", "What a shell has below the lowest energy that is counted, as in the 2s bands of N, O and F, is left out, so its count can be short.", "Energies are from the valence-band top, and states are counted down to −12 eV. A shell may have gaps between its marks, so its centre is a mean and needn't be a level. Weight in a distant band can pull a mark far out, and the centre too.", "The shares of the highest filled and the lowest empty state are means over any states that are degenerate with them. Those within 0.3 eV can differ, since a flatter band nearby can outweigh that state.", "The rest of the states lies in shells that aren't named, such as most elements' outer s, or in no orbital, as between the atoms. At the lowest empty state it is so large that the named shells are a poor description. Most metals' empty p shells aren't projected on, so their neighbours' counts and shares take in part of that weight.", "The d shell of La is wide enough to take in part of the neighbours' states, so its weight in the filled states can be too high.", "The f shell of La is empty in the free atom, so its count is mixed in from other states, and its weight in the filled states depends much on the projection.", "r²SCAN puts the empty f levels of La too low, so their share of the lowest empty states can be too high.", "The remaining notes are on the crystal's structure and ground state.", "The gap in r²SCAN is typically 20 to 30% too narrow, by our tests."], "values": {"filled_shells": {"La 5d": {"electrons_per_atom": 1.3, "centre_eV": -2.4, "lower_mark_eV": -4.7, "upper_mark_eV": -1.2}, "La 4f": {"electrons_per_atom": 0.2, "centre_eV": -1.54, "lower_mark_eV": -2.7, "upper_mark_eV": -0.6}, "O 2p": {"electrons_per_atom": 4.7, "centre_eV": -2.05, "lower_mark_eV": -2.9, "upper_mark_eV": -0.9}, "S 3p": {"electrons_per_atom": 5.1, "centre_eV": -1.19, "lower_mark_eV": -2.4, "upper_mark_eV": -0.4}}, "shares_within_0.3_eV_of_the_valence_band_top_percent": {"S 3p": 82, "O 2p": 12, "La 5d": 2, "La 4f": 2, "the rest": 2}, "shares_within_0.3_eV_of_the_conduction_band_bottom_percent": {"La 5d": 45, "La 4f": 21, "O 2p": 3, "S 3p": 1, "the rest": 31}, "shares_of_the_highest_filled_state_percent": {"S 3p": 81, "O 2p": 15, "La 4f": 1, "La 5d": 1, "the rest": 2}, "shares_of_the_lowest_empty_state_percent": {"La 5d": 39, "La 4f": 6, "O 2p": 5, "the rest": 50}}, "structure": {"origin_choice": 2, "cell": {"a": 4.015, "c": 8.755}, "sites": [["Li", "2a", 0.75, 0.25, 0], ["La", "2c", 0.25, 0.25, 0.3573], ["O", "2b", 0.75, 0.25, 0.5], ["S", "2c", 0.25, 0.25, 0.8392]], "relaxed_in": "r²SCAN", "starting_structure": "a calculated one from the Materials Project"}, "ground_state": {"method": "r²SCAN", "program": "our DFT code", "energy_above_hull_meV_per_atom": 0, "magnetic_order": "none"}, "run_times": {"this_property": ["Our DFT code, r²SCAN single point with density of states (8 atoms, 108 k-points, 1,372-point k-mesh for the density of states): 10 s on 16 vCPUs (Intel Xeon)."]}}